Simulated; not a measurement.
{"formula": "Tl3Mn2PuSe6", "space_group": "C2/m", "property": "magnetic ground state among collinear orders", "method": {"name": "r²SCAN+rVV10", "program": "dft", "known_error": "On compounds of Ce, Yb and the actinides in our tests, it told rightly whether a magnet has a net moment or is an antiferromagnet in 29 of 41, and gave moments to 30 of 43 that have no magnetic order."}, "notes": ["The moments are spins alone, and a site's is that within a sphere whose radius is about 0.4 of its atom's shortest bond.", "A label such as Se1 counts that element's sites, in the structure's order.", "The values with spin–orbit coupling rest on a further run, with no atom moved and the spins started along c. All the others leave it out. A small change in an actinide's spin doesn't show that the coupling matters little.", "The polarisation is averaged over about 0.1 eV.", "Moments that are too large can reverse the polarisation's sign, as they do in iron.", "A partly filled 5f shell has several states in r²SCAN, and a calculation can end in one that is up to 0.1 eV per atom above the lowest, with another gap and another ranking of the magnetic orders.", "The moments on plutonium are the spins alone, without the orbital moment, which opposes the spin and is usually as large or larger. The real moments on plutonium, and their order, may be quite different, or they may vanish. With five 5f electrons plutonium's real moment is about 1 μB at most, and with six it is zero, so a larger spin here doesn't mean a larger real moment.", "In our tests, without rVV10, r²SCAN made most magnetic metals' net moments too large, a few by over half. A weak moment can be several times too large, and even a large one may not be real.", "Without a U, r²SCAN+rVV10 can turn an insulating sulfide or selenide with moments into a metal, as r²SCAN did GaV₄S₈ in our tests, though most such metals had no gap in HSE06 either."], "caution": "Some of these results are doubtful; see the notes after them.", "structure": {"cell": {"a": 6.93, "b": 11.606, "c": 7.955, "beta": 106.62}, "sites": [["Tl", "2a", 0, 0, 0], ["Tl", "4g", 0, 0.3415, 0], ["Mn", "4h", 0, 0.1695, 0.5], ["Pu", "2d", 0, 0.5, 0.5], ["Se", "4i", 0.2067, 0, 0.6879], ["Se", "8j", 0.239, 0.3236, 0.7006]], "relaxed_in": "r²SCAN+rVV10", "starting_structure": "a calculated one from the Alexandria database"}, "values": {"magnetic_order": "ferromagnetic", "kind_of_order_is_decided_in_this_method": true, "net_moment_μB_per_formula_unit": 13.01, "magnetisation_T": 0.49, "site_moments_μB": {"Mn": 4.15, "Pu": 4.44, "Se1": -0.1, "Se2": -0.08}, "spin_polarisation_at_fermi_level_percent": 95, "with_spin_orbit": {"sizes_of_spin_moments_μB": {"Mn": 4.16, "Pu": 4.21}, "net_spin_moment_μB_per_formula_unit": 12.87}, "without_it_on_the_same_k_points": {"sizes_of_spin_moments_μB": {"Mn": 4.15, "Pu": 4.44}, "net_spin_moment_μB_per_formula_unit": 13.0}, "list_of_orders": [{"order": "parallel spins", "energy_meV_per_magnetic_atom": 0}, {"order": "spins opposed in none of the Mn–Pu pairs at 3.84 Å, none of the Mn–Mn pairs at 3.94 Å and half at 7.94 Å", "energy_meV_per_magnetic_atom": 8.0}, {"order": "spins opposed in none of the Mn–Pu pairs at 3.84 Å, none of the Mn–Mn pairs at 3.94 Å and all at 7.94 Å", "energy_meV_per_magnetic_atom": 16.2}, {"order": "Mn opposed to Pu (spins opposed in all of the Mn–Pu pairs at 3.84 Å, none of the Mn–Mn pairs at 3.94 Å and none at 7.94 Å)", "energy_meV_per_magnetic_atom": 65}]}, "ground_state": {"method": "r²SCAN+rVV10", "program": "dft", "energy_above_hull_meV_per_atom": 19}, "notes_on_the_results": {"notes": ["By their coarse meshes of k-points, the list's energies can be several meV off.", "This is the lowest state found from 13 collinear starts. The list's distances and energies, per Mn or Pu atom, are from rougher runs with fewer k-points, on the structure relaxed from parallel spins. With the two compared states relaxed and with the full k-points, the best other state of short period (spins opposed in none of the Mn–Pu pairs at 3.84 Å, none of Mn–Mn at 3.94 Å and all at 7.94 Å) lies 15.8 meV per Mn or Pu atom higher. An order that turns over less often, as with two layers up and two down, or unevenly, as with one spin in four, lies closer to parallel spins, at +8.3 meV per Mn or Pu atom with the full k-points, but isn't counted as the best other state. The list leaves out further states, from +50 up.", "It isn't a half-metal: the minority spin has a gap of 1.05 eV, but the Fermi level lies 0.12 eV below it. r²SCAN puts the filled 5f levels of plutonium too high and the empty ones too low, which can close a gap, and then makes its magnetic order and spin polarisation unreliable."]}}